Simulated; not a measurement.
{"formula": "Zr6NiSn2H10", "space_group": "P-62c", "property": "Bader charges", "method": {"name": "r²SCAN, with Bader's analysis of the density", "program": "our DFT code", "known_error": "In our tests on over 100 crystals, our DFT code's and VASP's mean charges of an element differed by 0.01 e in the median, and by about 0.3 e at most, in perchlorates, where our DFT code's match a calculation with all the electrons."}, "notes": ["Sites are numbered by element in the order of the structure's list, and are given only where an element's atoms differ by 0.05 e or more.", "A Bader charge is not an oxidation state: in a salt it's usually smaller, and in an alloy it also counts how the atoms share the space.", "Our own script averages the atoms' charges, and gives any maximum of the density on a bond between two like atoms of a non-metal or metalloid to those atoms.", "Electrons between the atoms, as in an electride, count as an atom's unless the density has a maximum there.", "The values leave out spin–orbit coupling."], "values": {"mean_charges_e": {"Zr": 1.49, "Ni": -0.23, "Sn": -1.19, "H": -0.63}, "charges_of_unlike_sites_e": {"Zr1": 1.54, "Zr2": 1.44, "H1": -0.48, "H2": -0.67, "H3": -0.72, "H4": -0.56}, "mean_basin_volumes_Å3": {"Zr": 14.4, "Ni": 12.0, "Sn": 28.2, "H": 5.5}}, "structure": {"cell": {"a": 8.138, "c": 7.321}, "sites": [["Zr", "6g", 0.2579, 0, 0], ["Zr", "6h", 0.0486, 0.6328, 0.25], ["Ni", "2b", 0, 0, 0.25], ["Sn", "4f", "1/3", "2/3", 0.5408], ["H", "2a", 0, 0, 0], ["H", "6g", 0.7269, 0, 0], ["H", "6h", 0.1032, 0.4014, 0.25], ["H", "6h", 0.2366, 0.1173, 0.25]], "relaxed_in": "r²SCAN", "starting_structure": "a calculated one from the Materials Project"}, "ground_state": {"method": "r²SCAN", "program": "our DFT code", "energy_above_hull_meV_per_atom": 102, "magnetic_order": "none"}, "run_times": {"this_property": ["Our DFT code, r²SCAN single point with Bader charges (38 atoms, 252 k-points): 33 s on 16 vCPUs (AMD EPYC)."]}}